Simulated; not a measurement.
{"material": "amorphous SiO₂/largely crystalline HfO₂ with an oxide layer of 75% W and 25% Ce", "family": "dipole layers between amorphous silica and largely crystalline hafnia", "design": {"dopant": "W", "codopant": "Ce", "share": 25}, "added_cations_1e14_per_cm2": {"Ce": 1.81, "W": 5.44}, "method": "Learned potentials made this structure. NEP89 quenched the two films, and PET-MAD relaxed them, and then, with every mass set to 25 u, melted the middle of the stack at 5000 K, held it at 3200 K for 4.5 ps, cooled it to 1400 K in 9 ps and then to 100 K, and relaxed it. r²SCAN at 500 eV (PAW, Γ point, dipole correction) then relaxed it for up to 12 steps, towards 0.12 eV/Å. Atoms tagged 0 stayed where the potentials put them, and those tagged 2 moved as one body. The undoped stacks' and crystalline oxides' values were calculated beforehand in the DFT code, with the same PAW files. A threshold shift is the vacuum step of a blank, which is the same stack with a layer of HfO₂, less this stack's.", "check_against_measurements": "This method missed its check: for six elements, differences between mean shifts were 0.32 V off, where 0.25 was allowed and predicting no change gives 0.44. That supports a large change's direction, and not its size. The other quantities are unchecked. No measured shift was compared for Ce. No measured shift was compared for W.", "limits": "There is no silicon channel, gate metal or fixed charge, and the layer was put at the interface by hand. The potentials have no explicit long-range electrostatics. PET-MAD's energies favour large dipoles more than r²SCAN's do, so it probably exaggerates differences between layers. The slab's free faces can set its gap. The melt's height is fixed by an assumed volume for each oxide, which the added thickness mostly repeats.", "note": "This is one small glass. Its step scatters from glass to glass by 0.6 to 1.2 V, depending on the layer, so only the mean of many is a prediction. A state's shares are as the DFT code divides it among the atoms, and another division would give other shares.", "zero_of_the_shifts": "The blank only adds HfO₂ to HfO₂, which should shift nothing, yet its vacuum step lies 0.26 ± 0.05 V from that of the stack with no layer, for an unknown cause. So the zero of these shifts is unsure by about that much, and those from the blank were mostly more negative than the measured ones.", "threshold_shift_of_all_cells_V": {"mean": -0.38, "standard_error": 0.066, "cells": 123, "mean_from_the_stack_with_no_layer": -0.108}, "r2SCAN": {"vacuum_step_hafnia_less_silica_eV": -1.374, "slab_gap_eV": 1.582, "highest_filled_state_shares": {"Si": 0.0, "O": 0.91, "Hf": 0.04, "Ce": 0.05, "W": 0.0}, "lowest_empty_state_shares": {"Si": 0.0, "O": 0.04, "Hf": 0.0, "Ce": 0.96, "W": 0.01}, "threshold_shift_V": -0.227, "largest_force_left_eV_per_angstrom": 0.116, "dopants": {"Ce": {"effective_coordination_number": 4.5, "oxygen_bond_angstrom": 2.184, "share_of_its_oxygens_on_Si": 0.22, "share_of_its_oxygens_on_Hf": 0.44}, "W": {"effective_coordination_number": 4.86, "oxygen_bond_angstrom": 1.854, "share_of_its_oxygens_on_Si": 0.21, "share_of_its_oxygens_on_Hf": 0.62}}, "Si_O_Si_bridges": 43, "oxygens_on_one_Si": 10, "O_O_bonds": 0}, "structure_from_the_learned_potentials": {"cell_angstrom": [10.5, 10.5, 30.0], "elements": "Si Si Si Si O Si O O O O O O O O Si O Si O O O O Si Si O Si O Si Si O Si O Si O O Si O O Si Si O Si O O O Si O Si O O O O O O O O Si O O O Si O O O O O O Si O O O Si O O O O Hf Hf Hf O O Hf O Hf O Hf O O Hf O O Hf Hf O O Hf Hf O O Hf Hf O O O O Hf O O Hf O Hf O O Hf O O O O O O O Hf O O O O Hf Hf O O O O O Hf Hf O O O O O O O O Hf Hf O O Ce O W O O O O O O O O O O W O Ce O O O O W O W O W W O O", "tags": "101101010100101010011001100100000010100100011100110111110010110101011110122222222111122111122121111111221112212121212212111211212211122212122222111111111111111111111111111111", "positions_angstrom": [[8.154, 7.227, 12.606], [0.029, 0.477, 6.047], [4.25, 1.051, 10.838], [1.413, 0.955, 9.688], [0.359, 4.674, 5.408], [9.988, 3.125, 10.887], [9.82, 3.483, 7.43], [9.666, 9.887, 12.262], [0.684, 6.24, 7.618], [5.07, 3.551, 17.666], [0.181, 1.954, 5.396], [3.672, 9.9, 7.699], [0.194, 7.375, 9.835], [10.15, 7.222, 5.419], [4.467, 3.798, 9.367], [7.643, 7.976, 5.497], [10.32, 6.08, 8.926], [6.54, 6.491, 7.295], [8.519, 3.264, 5.127], [4.76, 10.238, 10.024], [1.441, 8.644, 11.773], [5.299, 6.483, 8.307], [2.772, 0.63, 7.098], [7.284, 0.364, 12.07], [8.292, 9.825, 11.354], [7.267, 3.893, 7.349], [9.726, 9.904, 8.568], [1.725, 4.713, 10.689], [4.418, 3.445, 7.798], [9.18, 8.419, 5.924], [9.658, 9.838, 5.248], [4.358, 3.107, 6.228], [4.987, 6.878, 5.216], [2.139, 1.494, 8.326], [4.262, 7.663, 16.558], [1.559, 10.446, 6.256], [8.153, 6.971, 16.695], [0.732, 6.16, 5.988], [6.57, 6.749, 5.707], [5.248, 7.976, 8.916], [3.713, 6.039, 5.879], [9.44, 8.628, 7.543], [3.912, 6.239, 7.483], [4.89, 2.427, 10.179], [4.109, 9.114, 9.064], [2.142, 6.214, 11.12], [8.556, 4.02, 8.304], [9.779, 0.637, 7.492], [7.61, 5.769, 12.364], [5.555, 8.42, 15.945], [2.232, 6.563, 5.486], [0.187, 1.831, 10.202], [5.331, 5.22, 9.391], [2.092, 0.416, 19.088], [8.722, 3.357, 9.774], [0.144, 8.674, 12.711], [7.074, 5.351, 5.056], [8.817, 5.601, 8.627], [9.115, 2.972, 12.219], [9.993, 3.36, 5.819], [0.498, 4.778, 9.611], [2.613, 0.954, 10.782], [3.708, 4.437, 5.531], [0.701, 10.014, 9.3], [3.584, 1.677, 6.139], [0.882, 3.78, 11.689], [7.146, 3.866, 5.725], [3.008, 4.064, 9.998], [2.815, 8.311, 9.621], [8.616, 10.034, 9.759], [1.67, 7.66, 10.531], [5.812, 2.971, 5.494], [7.504, 0.232, 21.21], [0.66, 6.638, 24.891], [7.663, 6.637, 24.884], [4.163, 0.018, 23.413], [5.912, 2.683, 24.514], [7.662, 0.02, 23.415], [5.912, 4.154, 23.121], [9.414, 6.682, 22.928], [9.411, 2.683, 24.52], [7.325, 9.32, 17.561], [9.568, 5.344, 16.803], [1.02, 3.143, 20.892], [3.822, 9.539, 19.388], [5.914, 6.681, 22.928], [9.413, 4.154, 23.13], [5.784, 1.328, 20.845], [7.456, 7.81, 20.173], [4.183, 2.714, 20.885], [5.869, 0.153, 16.752], [7.663, 5.268, 23.411], [7.658, 3.831, 24.941], [0.68, 5.871, 21.195], [0.663, 5.27, 23.416], [0.765, 4.382, 19.317], [5.327, 1.224, 15.019], [4.009, 0.374, 17.478], [4.152, 4.218, 19.545], [2.304, 1.755, 20.791], [4.029, 0.206, 21.177], [4.746, 0.852, 12.369], [2.409, 1.434, 22.931], [2.411, 9.406, 23.13], [2.304, 1.574, 17.175], [9.358, 3.119, 19.218], [9.509, 0.136, 18.878], [0.66, 0.021, 23.417], [5.914, 1.431, 22.931], [5.918, 6.624, 20.766], [2.408, 6.685, 22.933], [6.584, 2.784, 19.706], [4.162, 5.269, 23.412], [0.682, 4.382, 17.353], [4.164, 6.635, 24.886], [7.695, 7.775, 14.112], [9.411, 9.405, 23.125], [4.163, 3.828, 24.939], [8.704, 3.287, 16.568], [5.913, 9.403, 23.124], [7.794, 9.643, 19.542], [0.8, 0.21, 21.166], [0.382, 6.991, 16.293], [0.662, 1.388, 24.891], [2.001, 8.558, 20.096], [9.246, 6.617, 20.74], [2.412, 2.682, 24.517], [7.637, 4.878, 18.056], [7.661, 9.079, 24.941], [0.659, 9.08, 24.942], [9.793, 8.59, 20.355], [7.237, 10.213, 15.203], [2.589, 6.807, 20.868], [2.411, 7.933, 24.518], [4.163, 9.078, 24.94], [0.662, 3.831, 24.944], [4.379, 7.984, 20.702], [7.662, 1.388, 24.89], [4.147, 5.431, 21.334], [4.161, 1.386, 24.886], [2.412, 4.155, 23.127], [9.412, 1.434, 22.934], [5.913, 7.931, 24.514], [9.411, 7.932, 24.514], [0.766, 8.828, 14.189], [7.66, 8.33, 11.52], [8.076, 4.075, 13.668], [2.854, 8.06, 15.826], [4.5, 4.207, 16.135], [7.663, 5.508, 21.295], [5.48, 5.621, 19.196], [2.584, 2.902, 18.795], [6.167, 2.911, 12.837], [9.788, 7.303, 12.647], [5.826, 4.165, 15.038], [3.128, 3.071, 15.82], [9.318, 5.191, 14.829], [9.835, 5.867, 19.011], [5.806, 10.369, 19.308], [7.804, 8.46, 15.817], [2.544, 5.483, 19.335], [9.185, 1.141, 16.07], [7.226, 1.504, 17.445], [4.113, 8.075, 18.084], [0.807, 8.94, 17.911], [1.644, 10.426, 16.063], [6.297, 1.291, 13.44], [9.48, 9.202, 15.917], [0.479, 9.762, 19.562], [4.191, 6.002, 16.361], [7.839, 3.176, 18.348], [1.099, 8.624, 16.002], [0.332, 1.773, 17.041], [7.956, 1.852, 14.283]]}, "structure_after_r2SCAN": {"cell_angstrom": [10.5, 10.5, 30.0], "elements": "Si Si Si Si O Si O O O O O O O O Si O Si O O O O Si Si O Si O Si Si O Si O Si O O Si O O Si Si O Si O O O Si O Si O O O O O O O O Si O O O Si O O O O O O Si O O O Si O O O O Hf Hf Hf O O Hf O Hf O Hf O O Hf O O Hf Hf O O Hf Hf O O Hf Hf O O O O Hf O O Hf O Hf O O Hf O O O O O O O Hf O O O O Hf Hf O O O O O Hf Hf O O O O O O O O Hf Hf O O Ce O W O O O O O O O O O O W O Ce O O O O W O W O W W O O", "tags": "101101010100101010011001100100000010100100011100110111110010110101011110122222222111122111122121111111221112212121212212111211212211122212122222111111111111111111111111111111", "positions_angstrom": [[7.959, 7.383, 12.538], [0.029, 0.477, 6.047], [4.209, 1.056, 10.827], [1.386, 0.974, 9.684], [0.359, 4.674, 5.408], [9.987, 3.168, 10.884], [9.82, 3.483, 7.43], [9.595, 9.992, 12.108], [0.684, 6.24, 7.618], [4.771, 3.832, 17.562], [0.181, 1.954, 5.396], [3.672, 9.9, 7.699], [0.182, 7.383, 9.827], [10.15, 7.222, 5.419], [4.458, 3.809, 9.36], [7.643, 7.976, 5.497], [10.314, 6.086, 8.922], [6.54, 6.491, 7.295], [8.519, 3.264, 5.127], [4.738, 10.244, 10.032], [1.359, 8.633, 11.792], [5.299, 6.483, 8.307], [2.772, 0.63, 7.098], [7.239, 0.534, 12.024], [8.186, 9.959, 11.27], [7.267, 3.893, 7.349], [9.726, 9.904, 8.568], [1.727, 4.723, 10.693], [4.418, 3.445, 7.798], [9.18, 8.419, 5.924], [9.658, 9.838, 5.248], [4.358, 3.107, 6.228], [4.987, 6.878, 5.216], [2.139, 1.494, 8.326], [3.938, 7.896, 16.495], [1.559, 10.446, 6.256], [7.795, 7.273, 16.626], [0.732, 6.16, 5.988], [6.57, 6.749, 5.707], [5.231, 7.975, 8.921], [3.713, 6.039, 5.879], [9.44, 8.628, 7.543], [3.912, 6.239, 7.483], [4.851, 2.435, 10.188], [4.095, 9.114, 9.069], [2.127, 6.228, 11.13], [8.556, 4.02, 8.304], [9.779, 0.637, 7.492], [7.397, 5.93, 12.285], [5.236, 8.683, 15.919], [2.232, 6.563, 5.486], [0.171, 1.864, 10.199], [5.339, 5.217, 9.39], [1.722, 0.669, 18.999], [8.708, 3.365, 9.774], [0.001, 8.768, 12.627], [7.074, 5.351, 5.056], [8.817, 5.601, 8.627], [9.097, 3.13, 12.218], [9.993, 3.36, 5.819], [0.469, 4.787, 9.643], [2.579, 0.957, 10.784], [3.708, 4.437, 5.531], [0.68, 10.021, 9.323], [3.584, 1.677, 6.139], [0.909, 3.777, 11.695], [7.146, 3.866, 5.725], [2.993, 4.099, 9.961], [2.797, 8.334, 9.65], [8.549, 10.111, 9.68], [1.645, 7.672, 10.544], [5.812, 2.971, 5.494], [7.113, 0.495, 21.121], [0.249, 6.91, 24.806], [7.252, 6.91, 24.799], [3.752, 0.291, 23.328], [5.501, 2.956, 24.429], [7.251, 0.293, 23.33], [5.501, 4.426, 23.036], [9.004, 6.955, 22.843], [9.0, 2.956, 24.436], [7.087, 9.728, 17.386], [9.201, 5.624, 16.736], [0.629, 3.393, 20.791], [3.451, 9.781, 19.318], [5.502, 6.954, 22.843], [9.002, 4.427, 23.045], [5.389, 1.582, 20.762], [7.043, 8.099, 20.045], [3.792, 2.978, 20.828], [5.502, 0.443, 16.603], [7.252, 5.541, 23.326], [7.247, 4.104, 24.856], [0.268, 6.133, 21.114], [0.252, 5.543, 23.332], [0.341, 4.675, 19.271], [5.08, 1.579, 14.955], [3.68, 0.647, 17.389], [3.771, 4.467, 19.462], [1.921, 2.016, 20.705], [3.634, 0.468, 21.093], [4.667, 0.852, 12.379], [1.998, 1.707, 22.846], [2.0, 9.679, 23.045], [2.012, 1.858, 17.073], [8.913, 3.428, 19.174], [9.161, 0.461, 18.795], [0.249, 0.294, 23.332], [5.503, 1.704, 22.846], [5.523, 6.895, 20.67], [1.998, 6.958, 22.848], [6.156, 3.065, 19.641], [3.751, 5.542, 23.327], [0.289, 4.658, 17.312], [3.753, 6.908, 24.802], [7.45, 7.956, 14.02], [9.0, 9.678, 23.04], [3.752, 4.101, 24.854], [8.337, 3.552, 16.549], [5.502, 9.676, 23.039], [7.42, 9.938, 19.44], [0.412, 0.477, 21.086], [0.037, 7.258, 16.24], [0.251, 1.661, 24.807], [1.593, 8.803, 20.01], [8.832, 6.926, 20.659], [2.001, 2.955, 24.432], [7.233, 5.208, 17.978], [7.25, 9.352, 24.856], [0.248, 9.353, 24.857], [9.381, 8.891, 20.261], [6.811, 10.418, 14.943], [2.186, 7.058, 20.784], [2.0, 8.206, 24.433], [3.752, 9.35, 24.856], [0.251, 4.104, 24.859], [3.97, 8.245, 20.623], [7.251, 1.661, 24.805], [3.754, 5.694, 21.248], [3.75, 1.659, 24.801], [2.001, 4.428, 23.043], [9.001, 1.707, 22.849], [5.502, 8.204, 24.429], [9.0, 8.205, 24.429], [0.541, 9.048, 14.114], [7.507, 8.489, 11.448], [7.895, 4.235, 13.559], [2.533, 8.27, 15.754], [4.222, 4.45, 16.007], [7.258, 5.803, 21.206], [5.068, 5.896, 19.105], [2.258, 3.132, 18.705], [6.078, 2.984, 12.754], [9.594, 7.428, 12.608], [5.556, 4.375, 14.92], [2.816, 3.338, 15.738], [8.983, 5.463, 14.781], [9.431, 6.169, 18.944], [5.428, 10.61, 19.233], [7.467, 8.718, 15.689], [2.152, 5.726, 19.266], [8.837, 1.38, 16.148], [6.822, 1.797, 17.381], [3.745, 8.321, 18.015], [0.391, 9.205, 17.826], [1.346, 10.649, 16.046], [6.171, 1.378, 13.426], [9.137, 9.47, 15.736], [0.111, 10.038, 19.47], [3.948, 6.25, 16.26], [7.403, 3.505, 18.278], [0.791, 8.871, 15.92], [0.042, 2.071, 16.923], [7.824, 2.035, 14.3]]}, "run_times": ["melt and quench of 2 cells with the learned potential PET-MAD, 64 runs (174 atoms): 2,205 to 5,605 s each on 4 vCPUs (AMD EPYC, Intel Xeon).", "r²SCAN relaxation, 128 runs (174 atoms): 479 to 16,549 s each on 16 vCPUs (AMD EPYC, Intel Xeon).", "HSE06 single point, 4 runs (174 atoms): 662 to 1,140 s each on 16 vCPUs (AMD EPYC, Intel Xeon)."]}